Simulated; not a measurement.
{"formula": "Sc3Hf2TiN6", "space_group": "C2/m", "property": "orbital make-up of the electronic states", "method": {"name": "r²SCAN, with Löwdin's projections of the states", "program": "our DFT code", "known_error": "In our tests on 61 crystals, our DFT code and VASP agreed within 0.05 eV on a centre and 1 point on a share nine times in ten, but another choice of orbitals often changes a share by 10 to 60% of itself, and typically moves a centre by 0.1 eV, or by 0.3 for an early metal's d and 0.7 for a metal's p."}, "notes": ["Our DFT code projects the states on free atoms' orbitals, made orthogonal by Löwdin's method, and our own script averages over energy, so counts and shares are approximate.", "A shell's centre is the mean energy of the middle 80% of its filled states, over all its element's atoms, and its marks are the means around their 10% and 90% points. Its count includes its share of the bonds, so a formally empty shell has one too.", "What a shell has below the lowest energy that is counted, as in the 2s bands of N, O and F, is left out, so its count can be short.", "Energies are from the Fermi level, and states are counted down to −12 eV. A shell may have gaps between its marks, so its centre is a mean and needn't be a level. Weight in a distant band can pull a mark far out, and the centre too.", "Densities of states are of both spins, and are converged to about 5%, except beside narrow peaks and in dips. Those at the Fermi level are averaged over about 0.1 eV, so beside a steep edge they take in its tail.", "The rest of the states lies in shells that aren't named, such as most elements' outer s, or in no orbital, as between the atoms. Most metals' empty p shells aren't projected on, so their neighbours' counts and shares take in part of that weight.", "The d shell of Sc is wide enough to take in part of the neighbours' states, so its weight in the filled states and at the Fermi level can be too high.", "These states are calculated without spin–orbit coupling, which would split Hf 5d."], "values": {"filled_shells": {"Sc 3d": {"electrons_per_atom": 1.5, "centre_eV": -4.15, "lower_mark_eV": -6.3, "upper_mark_eV": -0.7}, "Hf 5d": {"electrons_per_atom": 2.2, "centre_eV": -4.92, "lower_mark_eV": -6.8, "upper_mark_eV": -1.3}, "Ti 3d": {"electrons_per_atom": 2.4, "centre_eV": -3.46, "lower_mark_eV": -6.0, "upper_mark_eV": -0.2}, "N 2p": {"electrons_per_atom": 4.2, "centre_eV": -4.86, "lower_mark_eV": -6.5, "upper_mark_eV": -3.4}}, "states_at_the_fermi_level_per_eV_per_atom": 0.27, "mean_states_per_eV_per_atom_in_ranges_from_the_fermi_level": {"−1.5 to 0 eV": 0.15, "−0.3 to 0 eV": 0.24, "0 to 0.3 eV": 0.26, "0 to 1.5 eV": 0.35}, "shares_at_the_fermi_level_percent": {"Ti 3d": 38, "Sc 3d": 25, "Hf 5d": 19, "N 2p": 15, "the rest": 3}, "states_at_the_fermi_level_per_eV_per_atom_of_its_element": {"Sc 3d": 0.27, "Hf 5d": 0.3, "Ti 3d": 1.23, "N 2p": 0.082}}, "structure": {"cell": {"a": 13.788, "b": 3.154, "c": 6.317, "beta": 103.55}, "sites": [["Sc", "2a", 0, 0, 0], ["Sc", "4i", 0.3362, 0, 0.6649], ["Hf", "4i", 0.3365, 0, 0.173], ["Ti", "2c", 0, 0, 0.5], ["N", "4i", 0.1643, 0, 0.5844], ["N", "4i", 0.1676, 0, 0.0794], ["N", "4i", 0.4993, 0, 0.2564]], "relaxed_in": "r²SCAN", "starting_structure": "a calculated one from the Alexandria database"}, "ground_state": {"method": "r²SCAN", "program": "our DFT code", "energy_above_hull_meV_per_atom": 18, "magnetic_order": "none"}, "notes_on_the_results": {"notes": ["Within 1.5 eV of the Fermi level the density of states, per eV and atom and averaged over about 0.1 eV, is highest (0.51) at the upper end of that range. Within 1.5 eV of the Fermi level it is lowest (0.062) at the lower end of that range."]}, "run_times": {"this_property": ["Our DFT code, r²SCAN single point with density of states (12 atoms, 864 k-points, 4,851-point k-mesh for the density of states): 81 s on 16 vCPUs (AMD EPYC)."]}}